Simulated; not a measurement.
{"formula": "Na4Y3TiS8", "space_group": "R-3m", "property": "a calculation that gave no result", "of": {"calculation": "magnetocrystalline anisotropy", "settings": {"functional": "r2SCAN", "self-consistent": false}}, "method": {"name": "magnetocrystalline anisotropy, for the crystal as relaxed in r²SCAN", "program": "dft"}, "notes": ["The remaining notes are on the crystal's structure and ground state.", "r²SCAN can choose the wrong magnetic order, or give one to a crystal that really has none."], "caution": "The crystal's structure or ground state is in some doubt; see the notes after the results.", "structure": {"cell": {"a": 7.794, "c": 19.823}, "sites": [["Na", "3a", 0, 0, 0], ["Na", "9e", 0.5, 0, 0], ["Y", "9d", 0.5, 0, 0.5], ["Ti", "3b", 0, 0, 0.5], ["S", "6c", 0, 0, 0.244], ["S", "18h", 0.1583, 0.8417, 0.5738]], "relaxed_in": "r²SCAN", "starting_structure": "a calculated one from the Alexandria database"}, "ground_state": {"method": "r²SCAN", "program": "dft", "energy_above_hull_meV_per_atom": 32, "magnetic_order": "antiferromagnetic", "kind_of_order_is_decided_in_this_method": false}, "notes_on_the_results": {"notes": ["The anisotropy is not settled, since second variation couldn't be solved, and self-consistent runs alone aren't made for an order of so low a symmetry. The finest k-mesh has 24 points, with a smearing of 0.05 eV.", "The remaining notes are on the crystal's structure and ground state.", "The magnetic order is undecided, since the lowest states are too close to rank with confidence.", "The gap depends on the order: in r²SCAN and on the same k-points, another state, with a net moment of 1.0 μB per formula unit, has a gap that is 0.12 eV narrower.", "In its magnetic order, a distortion shifts atoms by up to 0.03 Å, which is averaged out in the structure that is given.", "Without a U, the gap in r²SCAN of a compound with moments on an open d shell can be several times too narrow."]}, "run_times": {"this_calculation": ["r²SCAN single point with force-theorem magnetic anisotropy, stopped by an error (32 atoms, 24 k-points, spin-polarised): 2.4 min on 16 vCPUs (Intel Xeon).", "r²SCAN single point (32 atoms, 24 k-points, spin-polarised): 62 s on 16 vCPUs (Intel Xeon).", "pymatgen, Ewald sums of magnetic dipoles: 1 s on 4 vCPUs (AMD EPYC).", "Together these used 55 vCPU-minutes."]}}